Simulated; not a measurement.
{"formula": "YbAu4", "space_group": "I4/m", "property": "magnetic ordering temperature, exchange couplings and magnons", "method": {"name": "r²SCAN linear response, with a classical Monte Carlo", "program": "The DFT code and UppASD 6.0.2"}, "notes": ["The spins are turned slightly, with all the electrons free to relax, and the energy is mapped on E = −Σ J e·e over pairs of unit vectors, so a positive J favours parallel spins.", "The response is on a k-mesh of 576 points, with 112 empty bands and a smearing of 0.1 eV.", "The Curie–Weiss temperature is much rougher than an ordering temperature, and can have the wrong sign where couplings compete.", "The remaining notes are on the crystal's structure and ground state.", "r²SCAN binds trivalent Yb too weakly, by about 0.6 eV for each Yb atom beyond its usual error, and divalent YbCl₂ by 0.4, in our tests against measurement. It also puts Yb's filled 4f levels too high, which narrows the gap of a compound of divalent Yb or closes it."], "caution": "Some of these results are doubtful; see the notes after them.", "values": {"neel_temperature_K": null}, "structure": {"cell": {"a": 6.684, "c": 4.267}, "sites": [["Yb", "2a", 0, 0, 0], ["Au", "8h", 0.1981, 0.4064, 0]], "relaxed_in": "r²SCAN", "starting_structure": "a measured one from the Crystallography Open Database"}, "ground_state": {"method": "r²SCAN", "program": "dft", "energy_above_hull_meV_per_atom": 1, "magnetic_order": "antiferromagnetic"}, "notes_on_the_results": {"notes": ["Because of the f moments of Yb, none of the figures below is given as a value.", "In this calculation it is a metal. Its spins are Yb 0.36 μB, with what they induce around them. Spin–orbit coupling is left out, and the functional describes the f moments of Yb badly, so what follows may be far from the truth.", "The chief couplings in meV, each with the first atom's number of such neighbours and how their spins lie: Yb–Yb −0.43 (2 at 4.27 Å, opposed), +0.01 (8 at 7.93 Å, half opposed), −0.07 (2 at 8.53 Å, parallel), −0.02 (4 at 9.45 Å, opposed), −0.02 (8 at 10.37 Å, parallel).", "All of one atom's couplings add up to: Yb +0.76 meV. In such a sum each counts as positive where it favours this order. The model fades them out between 7 and 14 Å, and each sum is of the faded ones, though the chief couplings are given whole. Pairs that the crystal's symmetry relates have different couplings in this order, which no Heisenberg model on a rigid lattice would give. The couplings are therefore averaged, and then add up to: Yb +0.72 meV. In the model, parallel spins lie 0.86 meV per spin above this order, with the structure held.", "Cooled in UppASD, the model ends in a spiral or canted state, 0.03 meV per spin below this order. That gain is 8.0% of the cooled state's energy. In that state the Yb–Yb pairs at 9.45 Å that are opposed in this order have a mean cosine of +1.00, and the Yb–Yb pairs at 10.37 Å that are parallel in this order have a mean cosine of −1.00. That is for the averaged couplings. With those that were calculated, a small turn lowers this order's energy.", "In a classical Monte Carlo (UppASD) the cooled state orders at 0.78 K, against 3.0 K in mean field. That state isn't the collinear order that was calculated. Couplings from small turns may not hold so far from the calculated order, so they suggest only that turning some spins would lower it. Moments this small change their size as they turn, which the model leaves out, so the temperatures may be wrong by a factor of two or more. The Curie–Weiss temperature is −3.9 K.", "The remaining notes are on the crystal's structure and ground state.", "Its volume ends 5% larger than in the measured structure from which it began, which is beyond the usual error.", "DFT often gives a metal weak moments that the real one lacks, so this one's may not be real.", "Spin–orbit coupling takes the ground state's density of states at the Fermi level from 0.95 to 1.65 per eV per atom. So large a change may come from a sharp peak, and is then unreliable.", "Spin–orbit coupling takes the ground state's largest spin moment from 0.34 to 0.21 μB."]}, "run_times": {"this_property": ["r²SCAN single point (10 atoms, 84 k-points, spin-polarised, light settings): 19 s on 16 vCPUs (AMD EPYC).", "r²SCAN single point with exchange couplings, with its SCF unconverged (10 atoms, 576 k-points, spin-polarised): 58 min on 32 vCPUs (AMD EPYC).", "r²SCAN single point with exchange couplings (10 atoms, 576 k-points, spin-polarised): 95 min on 32 vCPUs (AMD EPYC).", "UppASD, classical Heisenberg Monte Carlo temperature scan with the model's ground state (2 spins and 106 couplings per cell, supercells of some thousands of spins): 34 s on 16 vCPUs (AMD EPYC).", "Together these used 82 vCPU-hours."]}}